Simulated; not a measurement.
{"reaction": "[Si(OH)₄] + C₆H₈O₇ ⇌ [Si(C₆H₆O₇)(OH)₂(H₂O)] + H₂O", "what": "Exchange of hydroxide, oxide or water for C₆H₈O₇, to give Si(IV) with 1 × citrate, at a net charge of 0", "ligand": {"name": "citrate", "as_a_neutral_molecule": "C₆H₈O₇", "SMILES_without_its_movable_protons,_and_with_its_donors_numbered": "[O-:1]C(CC([O-:4])=[O:5])(CC([O-:6])=[O:7])C([O-:2])=[O:3]"}, "about": "An equilibrium in water at 25 °C and infinite dilution, of the sort that decides what wet etches, cleans and polishes dissolve and keep in solution. A complex here has one central atom, and is given in its lowest form found, with whatever number of bound waters that has. Ions and ligands are crossed to fill series, so many of these species would really precipitate, polymerise or react further, or form too slowly to be seen, and none of that is considered.", "series": ["Exchange of hydroxide, oxide or water for C₆H₈O₇, to give M(IV) with 1 × citrate, at a net charge of 0", "Exchange of hydroxide, oxide or water for L, with a charge of 0, to give Si(IV) with 1 × L, at a net charge of 0", "Exchange of hydroxide, oxide or water for C₆H₈O₇, to give Si(IV) with n × citrate, at a net charge of 0", "Exchange of hydroxide, oxide or water for C₆H₈O₇, to give Si(IV) with 1 × citrate, at a net charge of q"], "method": {"solvent": "There are two models of the water, both inside a continuum. The fuller one gives each solute 12 explicit outer waters, beyond any that are bound to its centre. The other has no outer waters. The continuum has no hydrogen bonds, and hydrates small or highly charged ions too weakly, so without outer waters a reaction that neutralises charge is often too favourable by many powers of ten.", "structures": "The learned potential OrbMol-v2, with a cheap continuum and corrections from DFT, searched the number of bound waters, the donors, the protons' places, the shape and the conformation. The lowest forms were then relaxed in B3LYP-D4 by PySCF, in C-PCM water with SMD's radii, with def2-SVP on H to F, def2-TZVP on heavier atoms (less the main groups' f functions), and diffuse functions on N, chalcogens and halogens. They were ranked by their free energy in ωB97M-V, the main method, less 8 kJ/mol for each bound water, which is our estimate of its gain from outer waters. The lowest was given outer waters, as were any close second and any likely form with one or two more bound waters, which may last only among outer ones. The lowest of those was then taken, by that method and the potential's vibrations, or by DFT's own where those were in doubt. It's used in every method. The model with no outer waters uses the form from which that cluster was begun, which needn't be its own lowest. Except under its clusters, a species is described below as it is with no outer waters.", "outer_waters": "The learned potential searched about 250 arrangements of the outer waters on that form, and B3LYP-D4 relaxed the whole of the likeliest cluster in which the solute keeps its protons and ligands. Its vibrations are from one-sided differences of DFT's forces, less the potential's estimate of their anharmonic error. A solute X has the chemical potential of X(H₂O)₁₂, less that of (H₂O)₁₂ at a twelfth of the liquid's concentration. One minimum so stands for the liquid's many arrangements. Bound waters may come off as it relaxes, which leaves more than 12 outer ones, and those further ones are subtracted at water's own chemical potential. The solute's conformation isn't searched again among the waters, so it may keep an inner hydrogen bond that they would really open. A free ligand, or an ion with only water's ligands, usually has the mean of two or three independent searches. Any CCSD(T) value with outer waters is ωB97M-V's, plus what CCSD(T) changes in the reaction without them, in which each proton is for this counted as H₃O⁺ less H₂O. There is none if a species has another form among the waters.", "free_energies": "All methods share the terms for nuclear motion: a rigid rotor with B3LYP-D4's unscaled harmonic vibrations, from differences of its forces, with Grimme's free-rotor entropy for modes under about 100 cm⁻¹. Small imaginary wavenumbers, which waters' nearly free turns often give, count as real. The terms include the spin's multiplicity and the symmetry number, which for a complex and its clusters is that of its donors on the nearest ideal polyhedron, halved if it's chiral and its ligand isn't. A linear complex has the whole molecule's, if that is larger. Other forms, conformers and orbital degeneracy aren't counted. Solutes are at 1 mol/L, and water is the pure liquid.", "open_forms": "Where one of the free ligand's lowest forms was closed by a hydrogen bond from an acidic OH, its open conformers were searched too, and the lowest was also given outer waters, unless it lay far higher.", "energies": "Final energies are single points by PySCF, in the def2-TZVPD basis with density fitting, in SMD's continuum of water at 25 °C, with SMD18's radii for Br and I and at least 2 Å for each metal. Elements past Kr have def2's scalar-relativistic core potentials, and there is no other relativity, no spin–orbit coupling and no counterpoise correction. The second continuum is C-PCM, with 1.2 times the van der Waals radii (1.32 Å for H, and at least 2.4 Å for metals) and no surface tensions. The values in a vacuum are on the same structures. There most ions with two or more negative charges don't bind their last electrons, which only the basis holds in. CCSD(T) is a composite estimate of its basis limit in a vacuum, with ωB97M-V's solvation energy added: Hartree–Fock in quadruple zeta, MP2's correlation extrapolated from triple and quadruple zeta (both by PySCF), and Psi4's DLPNO-CCSD(T) less its local MP2 in triple zeta, with its normal cut-offs, but for a tight one on pairs and looser ones on triples. The bases are jun-cc-pV(n+d)Z for H, B to F and Al to Cl, cc-pwCVnZ for the d block, and aug-cc-pwCVnZ less its highest diffuse shell for the heavier p block, with core potentials from Cu on. The d block's outer cores and the heavier p block's d shells are correlated, and other cores are frozen. On 14 small reactions of ours, the local approximation was 0.014 eV (0.6% of their mean size) from canonical CCSD(T) on average, and at most 0.04 eV (3%), and bound every complex a little too weakly.", "water": "With outer waters, a water molecule's chemical potential is the step from (H₂O)₁₂ to (H₂O)₁₃, by the means of about 16 searches of each. Without them, it's that of one molecule in the continuum, at 55.34 mol/L.", "properties": "Charges, spins and Wiberg's bond orders are of ωB97M-V's orbitals in SMD, in intrinsic atomic orbitals that are built on the free atoms' Hartree–Fock orbitals. The frontier levels are that calculation's too, where the lowest empty one is often a diffuse state, and the dipole is about the centre of mass.", "tests": "Of 464 species that were searched again with twice the starts, 13 came out over 14 kJ/mol lower with outer waters, which is 2.5 powers of ten in a constant, and 13 as much higher. The largest fall was 25 kJ/mol. Of 925 searches of outer waters on ions that had several, 1 ended over 25 kJ/mol above their middle one, or the lower of two. Such a stray is left out, but wouldn't be noticed in a complex with a ligand, which nearly always has only one. In 189 reactions with no outer waters, ωB97M-V/def2-QZVPPD was 2.9 kJ/mol from the main method on average (4.2% of their free energies' mean size). In 189 reactions with no outer waters, ωB97M-V by Psi4 was 0.9 kJ/mol from the main method on average (1.3% of their free energies' mean size).", "runs": "The runs below include those on rival forms, whose warnings needn't apply to the forms that are used."}, "results": [{"model": "with 12 outer waters", "equation": "[Si(OH)₄] + C₆H₈O₇ ⇌ [Si(C₆H₆O₇)(OH)₂(H₂O)] + H₂O", "known_error": "We found too few measured constants of this sort to check it. As a rough guide, this is the check of our binding constants. Against 553 binding constants that were measured, or follow from measured constants, ωB97M-V's values with 12 outer waters were 2.5 powers of ten off on average (50% of their mean size), with a mean error of +1.8.", "scatter": "Independent searches of one solute's outer waters scatter by about 6 kJ/mol, which here is a standard deviation of about 1.3 in the value.", "log₁₀ K of exchange": {"ωB97M-V": 0.3, "PBE0-D3(BJ)": -0.2, "r²SCAN-D4": -0.4, "CCSD(T)": 0.0}, "agreement": "The 4 methods differ in sign, and span 0.7. They share the structures and the model of the water, whose errors aren't in that spread."}, {"model": "with no outer waters", "equation": "[Si(OH)₄] + C₆H₈O₇ ⇌ [Si(C₆H₆O₇)(OH)₂(H₂O)] + H₂O", "known_error": "We found too few measured constants of this sort to check it. As a rough guide, this is the check of our binding constants. Against 553 binding constants that were measured, or follow from measured constants, ωB97M-V's values with no outer waters were 9.3 powers of ten off on average (185% of their mean size), with a mean error of +9.3.", "log₁₀ K of exchange": {"ωB97M-V": -3.4, "PBE0-D3(BJ)": -3.1, "r²SCAN-D4": -3.4, "LC-ωPBE-D3(BJ)": -2.4, "CCSD(T)": -3.8}, "agreement": "The 5 methods agree in sign, and span 1.4, or 41% of ωB97M-V's value. They share the structures and the model of the water, whose errors aren't in that spread.", "in_another_continuum": {"ωB97M-V in C-PCM": -4.2}}], "free_energy's_parts_kJ_per_mol": {"ωB97M-V energy in a vacuum": 24.3, "ωB97M-V SMD solvation": -30.5, "B3LYP-D4 nuclear motion, with spin and symmetry": 25.9, "total with no outer waters": 19.7, "ωB97M-V change to the model with outer waters": -21.3, "total with 12 outer waters": -1.6}, "species": [{"species": "[Si(OH)₄]", "spin": "singlet", "coordination_number": 4, "shape": "tetrahedral", "bonds_to_the_centre": [{"donor": "OH", "B3LYP-D4_lengths_Å": [1.635, 1.635, 1.635, 1.635], "ωB97M-V_bond_orders": [0.75, 0.75, 0.75, 0.75]}], "ωB97M-V_charges_e": {"Si": 1.97, "OH, on average": -0.49}, "most_positive_proton": {"on": "O", "ωB97M-V_charge_e": 0.426, "B3LYP-D4_bond_length_Å": 0.969}, "ωB97M-V_levels_eV": {"highest filled": -11.396, "lowest empty": 0.559}, "ωB97M-V_dipole_D": 0.03, "ωB97M-V_SMD_solvation_energy_kJ_per_mol": -68.9, "CCSD_T1_diagnostic": 0.011, "B3LYP-D4_zero_point_energy_kJ_per_mol": 148.4, "B3LYP-D4_symmetric_stretch_of_the_bonds_to_the_centre_cm⁻¹": 768, "symmetry_number": 12, "searched": {"relaxations by the learned potential": 264, "constitutions ranked by DFT": 4, "forms that DFT began to relax": 3}, "its_clusters_with_outer_waters": [{"hydrogen_bonds_given_to_the_outer_waters": 4, "hydrogen_bonds_taken_from_them": 5, "ωB97M-V_charge_on_them_e": 0.13, "B3LYP-D4_bonds_to_the_centre_Å": {"OH": [1.63, 1.635, 1.639, 1.642]}, "ωB97M-V_chemical_potential_less_that_with_no_outer_waters_kJ_per_mol": 4.4}, {"hydrogen_bonds_given_to_the_outer_waters": 4, "hydrogen_bonds_taken_from_them": 4, "ωB97M-V_charge_on_them_e": 0.17, "B3LYP-D4_bonds_to_the_centre_Å": {"OH": [1.634, 1.635, 1.635, 1.64]}, "ωB97M-V_chemical_potential_less_that_with_no_outer_waters_kJ_per_mol": -0.4}, {"hydrogen_bonds_given_to_the_outer_waters": 4, "hydrogen_bonds_taken_from_them": 4, "ωB97M-V_charge_on_them_e": 0.17, "B3LYP-D4_bonds_to_the_centre_Å": {"OH": [1.622, 1.634, 1.637, 1.65]}, "ωB97M-V_chemical_potential_less_that_with_no_outer_waters_kJ_per_mol": -0.3}]}, {"species": "C₆H₈O₇", "spin": "singlet", "the_ligands'_movable_protons_are_on": {"alcohol O": 1, "carboxyl O (like atom 4)": 2, "carboxyl O (like atom 2)": 1}, "most_positive_proton": {"on": "O", "ωB97M-V_charge_e": 0.437, "B3LYP-D4_bond_length_Å": 0.977}, "ωB97M-V_most_negative_donor's_charge_e": -0.63, "ωB97M-V_levels_eV": {"highest filled": -10.718, "lowest empty": 0.805}, "ωB97M-V_dipole_D": 6.27, "ωB97M-V_SMD_solvation_energy_kJ_per_mol": -93.7, "CCSD_T1_diagnostic": 0.0152, "B3LYP-D4_zero_point_energy_kJ_per_mol": 398.0, "symmetry_number": 1, "searched": {"relaxations by the learned potential": 528, "constitutions ranked by DFT": 5, "forms that DFT began to relax": 12}, "other_forms": [{"form": "C₆H₈O₇", "spin": "singlet", "the_ligands'_movable_protons_are_on": {"alcohol O": 1, "carboxyl O (like atom 4)": 2, "carboxyl O (like atom 2)": 1}, "conformation": "closed by a hydrogen bond from an acidic OH to another of its oxygens", "free_energy_above_it_with_no_outer_waters_kJ_per_mol": {"ωB97M-V": 4.2, "PBE0-D3(BJ)": 1.1, "r²SCAN-D4": 2.1, "LC-ωPBE-D3(BJ)": 2.2}}], "forms_compared_with_outer_waters": {"about": "Each is from its own search, and as DFT left it. Their free energies are by ωB97M-V and the learned potential's vibrations, and are unsure by about 10 kJ/mol. ", "forms": [{"form": "C₆H₈O₇", "spin": "singlet", "the_ligands'_movable_protons_are_on": {"alcohol O": 1, "carboxyl O (like atom 4)": 2, "carboxyl O (like atom 2)": 1}, "free_energy_kJ_per_mol": 0}, {"form": "C₆H₈O₇", "spin": "singlet", "the_ligands'_movable_protons_are_on": {"alcohol O": 1, "carboxyl O (like atom 4)": 2, "carboxyl O (like atom 2)": 1}, "conformation": "closed by a hydrogen bond from an acidic OH to another of its oxygens", "free_energy_kJ_per_mol": 3}]}, "its_clusters_with_outer_waters": [{"hydrogen_bonds_given_to_the_outer_waters": 3, "hydrogen_bonds_taken_from_them": 6, "ωB97M-V_charge_on_them_e": 0.13, "ωB97M-V_chemical_potential_less_that_with_no_outer_waters_kJ_per_mol": -11.0}, {"hydrogen_bonds_given_to_the_outer_waters": 3, "hydrogen_bonds_taken_from_them": 5, "ωB97M-V_charge_on_them_e": 0.15, "ωB97M-V_chemical_potential_less_that_with_no_outer_waters_kJ_per_mol": -15.3}, {"hydrogen_bonds_given_to_the_outer_waters": 3, "hydrogen_bonds_taken_from_them": 6, "ωB97M-V_charge_on_them_e": 0.14, "ωB97M-V_chemical_potential_less_that_with_no_outer_waters_kJ_per_mol": -0.6}]}, {"species": "[Si(C₆H₆O₇)(OH)₂(H₂O)]", "spin": "singlet", "coordination_number": 5, "shape": "trigonal bipyramidal", "opposite_each_other": ["H₂O and carboxyl O (like atom 2) of C₆H₆O₇"], "bonds_to_the_centre": [{"donor": "alcohol O of C₆H₆O₇", "B3LYP-D4_lengths_Å": [1.679], "ωB97M-V_bond_orders": [0.64]}, {"donor": "carboxyl O (like atom 2) of C₆H₆O₇", "B3LYP-D4_lengths_Å": [1.788], "ωB97M-V_bond_orders": [0.51]}, {"donor": "OH", "B3LYP-D4_lengths_Å": [1.644, 1.644], "ωB97M-V_bond_orders": [0.75, 0.74]}, {"donor": "H₂O", "B3LYP-D4_lengths_Å": [1.915], "ωB97M-V_bond_orders": [0.37]}], "ωB97M-V_charges_e": {"Si": 1.89, "C₆H₆O₇": -1.17, "OH, on average": -0.49, "H₂O": 0.25}, "the_ligands'_movable_protons_are_on": {"carboxyl O (like atom 4)": 2}, "most_positive_proton": {"on": "O", "ωB97M-V_charge_e": 0.458, "B3LYP-D4_bond_length_Å": 0.974}, "ωB97M-V_levels_eV": {"highest filled": -10.431, "lowest empty": 0.61}, "ωB97M-V_dipole_D": 9.96, "ωB97M-V_SMD_solvation_energy_kJ_per_mol": -162.2, "CCSD_T1_diagnostic": 0.0145, "B3LYP-D4_zero_point_energy_kJ_per_mol": 492.4, "symmetry_number": 1, "searched": {"relaxations by the learned potential": 924, "constitutions ranked by DFT": 71, "forms that DFT began to relax": 15}, "other_forms": [{"form": "[Si(C₆H₆O₇)(OH)₂]", "spin": "singlet", "shape": "tetrahedral", "donors": {"alcohol O of C₆H₆O₇": 1, "carboxyl O (like atom 2) of C₆H₆O₇": 1, "OH": 2}, "the_ligands'_movable_protons_are_on": {"carboxyl O (like atom 4)": 2}, "free_energy_above_it_with_no_outer_waters_kJ_per_mol": {"ωB97M-V": -19.8, "PBE0-D3(BJ)": -15.9, "r²SCAN-D4": -14.8, "LC-ωPBE-D3(BJ)": -16.7}}, {"form": "[Si(C₆H₇O₇)(OH)₃]", "spin": "singlet", "shape": "tetrahedral", "donors": {"alcohol O of C₆H₇O₇": 1, "OH": 3}, "the_ligands'_movable_protons_are_on": {"carboxyl O (like atom 4)": 2, "carboxyl O (like atom 2)": 1}, "free_energy_above_it_with_no_outer_waters_kJ_per_mol": {"ωB97M-V": 3.5, "PBE0-D3(BJ)": 5.2, "r²SCAN-D4": 4.2, "LC-ωPBE-D3(BJ)": 7.3}}], "B3LYP-D4_harmonic_wavenumbers_cm⁻¹": "32 54 66 75 78 92 124 134 140 199 206 220 251 280 313 320 334 343 354 370 373 401 411 452 496 511 538 574 589 595 638 658 690 711 765 784 793 805 857 861 879 909 914 917 941 947 973 1064 1116 1138 1176 1248 1273 1282 1311 1330 1361 1390 1397 1411 1426 1605 1754 1759 1763 3058 3070 3130 3158 3344 3689 3711 3777 3808 3812", "B3LYP-D4_atoms_Å": "Si 0.000 0.000 0.000; O 0.657 -0.815 -1.312; C 1.305 -2.065 -1.059; C 2.709 -2.056 -1.664; C 3.605 -0.985 -1.098; O 4.605 -0.668 -1.920; O 3.464 -0.479 0.000; C 0.452 -3.206 -1.654; C 0.098 -3.061 -3.125; O -0.185 -1.839 -3.568; O 0.018 -4.017 -3.876; C 1.323 -2.231 0.474; O 0.641 -1.283 1.068; O 1.863 -3.160 1.047; H 3.196 -3.025 -1.464; H 2.652 -1.949 -2.756; H 0.957 -4.168 -1.512; H -0.511 -3.249 -1.116; O 0.830 1.246 0.679; O -0.656 1.212 -1.330; O -1.577 -0.195 0.419; H 5.189 -0.012 -1.492; H -0.032 -1.176 -2.845; H 1.447 1.006 1.386; H -1.267 1.908 -1.026; H 0.004 1.645 -1.902; H -1.751 -0.818 1.141", "forms_compared_with_outer_waters": {"about": "Each is from its own search, and as DFT left it. Their free energies are by ωB97M-V and the learned potential's vibrations, and are unsure by about 10 kJ/mol. ", "forms": [{"form": "[Si(C₆H₆O₇)(OH)₂(H₂O)]", "spin": "singlet", "shape": "trigonal bipyramidal", "donors": {"alcohol O of C₆H₆O₇": 1, "carboxyl O (like atom 2) of C₆H₆O₇": 1, "OH": 2, "H₂O": 1}, "the_ligands'_movable_protons_are_on": {"carboxyl O (like atom 4)": 2}, "free_energy_kJ_per_mol": 0}, {"form": "[Si(C₆H₆O₇)(OH)₂]", "spin": "singlet", "shape": "tetrahedral", "donors": {"alcohol O of C₆H₆O₇": 1, "carboxyl O (like atom 2) of C₆H₆O₇": 1, "OH": 2}, "the_ligands'_movable_protons_are_on": {"carboxyl O (like atom 4)": 2}, "free_energy_kJ_per_mol": 26}]}, "its_clusters_with_outer_waters": [{"hydrogen_bonds_given_to_the_outer_waters": 6, "hydrogen_bonds_taken_from_them": 7, "ωB97M-V_charge_on_them_e": 0.29, "B3LYP-D4_bonds_to_the_centre_Å": {"alcohol O of C₆H₆O₇": [1.677], "carboxyl O (like atom 2) of C₆H₆O₇": [1.844], "OH": [1.653, 1.662], "H₂O": [1.806]}, "ωB97M-V_chemical_potential_less_that_with_no_outer_waters_kJ_per_mol": -38.1}], "the_first_cluster's_B3LYP-D4_atoms_Å": "Si 0.000 0.000 0.000; O 0.544 -0.963 -1.260; C 0.797 -2.337 -1.024; C 2.197 -2.715 -1.531; C 3.243 -1.731 -1.061; O 3.921 -1.171 -2.040; O 3.439 -1.474 0.122; C -0.308 -3.183 -1.713; C -0.501 -2.739 -3.150; O -1.490 -1.920 -3.426; O 0.254 -3.104 -4.048; C 0.658 -2.543 0.496; O 0.200 -1.482 1.079; O 0.915 -3.596 1.073; H 2.455 -3.713 -1.146; H 2.195 -2.756 -2.625; H -0.013 -4.240 -1.707; H -1.247 -3.071 -1.156; O 1.076 0.876 0.899; O -0.235 1.324 -1.205; O -1.612 0.121 0.383; H 4.517 -0.380 -1.727; H -2.074 -1.645 -2.638; H 1.540 0.385 1.628; H -0.860 2.060 -0.927; H 0.550 1.693 -1.762; H -1.916 -0.404 1.166; O 1.755 2.221 -2.520; H 2.072 1.489 -3.114; H 2.391 2.257 -1.765; O -2.040 2.928 -0.195; H -2.406 2.136 0.241; H -2.736 3.228 -0.802; O -3.103 -1.128 -1.562; H -3.729 -0.511 -1.972; H -2.636 -0.606 -0.866; O 3.174 2.239 -0.184; H 3.270 3.096 0.257; H 2.426 1.776 0.270; O 0.967 -1.076 -5.822; H 0.630 -1.823 -5.277; H 0.181 -0.548 -6.031; O 2.684 0.248 -4.137; H 3.000 -0.432 -3.511; H 2.063 -0.210 -4.755; O 4.938 1.935 -4.027; H 4.206 1.319 -4.246; H 4.488 2.808 -3.977; O 5.236 0.932 -1.472; H 4.574 1.426 -0.935; H 5.202 1.361 -2.366; O 3.264 4.203 -3.861; H 2.613 3.635 -3.393; H 3.505 4.886 -3.217; O 1.412 -2.779 3.739; H 0.571 -2.598 4.186; H 1.155 -3.164 2.871; O 2.630 -0.482 2.664; H 3.051 -0.896 1.887; H 2.175 -1.232 3.111; O -2.251 -1.381 2.570; H -1.411 -1.865 2.483; H -2.940 -2.049 2.428"}], "run_times": ["a search by a learned potential (OrbMol-v2, with a cheap continuum), with single points by B3LYP-D4 in C-PCM water in PySCF, 2 runs (3 to 15 atoms): 18 to 54 s each on 8 vCPUs (AMD EPYC, Intel Xeon).", "relaxation of the likeliest forms by B3LYP-D4 in C-PCM water, in PySCF, 2 runs (3 to 9 atoms): 17 to 66 s each on 4 vCPUs (AMD EPYC).", "a search by a learned potential (OrbMol-v2, with a cheap continuum), with single points and forces by B3LYP-D4 in C-PCM water in PySCF (15 atoms): 92 s on 8 vCPUs (AMD EPYC).", "vibrations by B3LYP-D4 in C-PCM water, in PySCF, 2 runs (3 to 9 atoms): 5 to 109 s each on 4 vCPUs (AMD EPYC).", "def2-TZVPD single points in PySCF, in four functionals in SMD water, and in ωB97M-V also in C-PCM and a vacuum, 11 runs (3 to 21 atoms): 11 to 1,113 s each on 4 vCPUs (AMD EPYC, Intel Xeon).", "a search for forms with more bound waters by a learned potential (OrbMol-v2, with a cheap continuum), with single points by B3LYP-D4 in C-PCM water in PySCF, 2 runs (15 to 30 atoms): 43 to 100 s each on 8 vCPUs (AMD EPYC).", "a search of outer waters by a learned potential (OrbMol-v2, with a cheap continuum), 11 runs (45 to 63 atoms): 643 to 1,263 s each on 32 vCPUs (AMD EPYC, Intel Xeon).", "relaxation with outer waters by B3LYP-D4 in C-PCM water, in PySCF, 9 runs (45 to 57 atoms): 370 to 1,266 s each on 16 vCPUs (AMD EPYC, Intel Xeon).", "vibrations with outer waters by B3LYP-D4 in C-PCM water, in PySCF, 16 runs (45 to 63 atoms): 1,275 to 4,224 s each on 32 vCPUs (AMD EPYC, Intel Xeon).", "def2-TZVPD single points in PySCF, in three functionals in SMD water, 3 runs (45 atoms): 548 to 711 s each on 16 vCPUs (AMD EPYC, Intel Xeon).", "a search by a learned potential (OrbMol-v2, with a cheap continuum), with single points by B3LYP-D4 in C-PCM water in PySCF, 2 runs (21 to 30 atoms): 308 to 433 s each on 16 vCPUs (AMD EPYC, Intel Xeon).", "relaxation of the likeliest forms by B3LYP-D4 in C-PCM water, in PySCF, 2 runs (21 atoms): 449 to 549 s each on 8 vCPUs (AMD EPYC).", "a search by a learned potential (OrbMol-v2, with a cheap continuum), with single points and forces by B3LYP-D4 in C-PCM water in PySCF, 3 runs (21 to 33 atoms): 368 to 1,032 s each on 16 vCPUs (AMD EPYC).", "vibrations by B3LYP-D4 in C-PCM water, in PySCF, 5 runs (21 to 27 atoms): 385 to 1,155 s each on 16 vCPUs (AMD EPYC, Intel Xeon).", "def2-TZVPD single points in PySCF, in three functionals in SMD water, 8 runs (57 to 63 atoms): 830 to 1,595 s each on 32 vCPUs (AMD EPYC, Intel Xeon).", "relaxation of the likeliest forms by B3LYP-D4 in C-PCM water, in PySCF, 3 runs (27 to 30 atoms): 393 to 619 s each on 16 vCPUs (AMD EPYC, Intel Xeon).", "def2-TZVPD single points in PySCF, in four functionals in SMD water, and in ωB97M-V also in C-PCM and a vacuum, 6 runs (24 to 27 atoms): 666 to 1,059 s each on 8 vCPUs (AMD EPYC, Intel Xeon).", "relaxation with outer waters by B3LYP-D4 in C-PCM water, in PySCF, 2 runs (60 to 63 atoms): 721 to 1,964 s each on 32 vCPUs (AMD EPYC, Intel Xeon)."]}